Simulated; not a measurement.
{"formula": "Sr4Pt9Al13", "space_group": "P-6m2", "property": "optical response and colour of a metal", "method": {"name": "r²SCAN", "program": "dft", "known_error": "In our tests on 21 metals, its reflectance near 633 nm missed the measured one by 4 percentage points in the median, but by 19 to 28 in copper, TiN and AuAl₂, and in an earlier test by 38 in VN."}, "notes": ["The spectrum is that of independent particles, without local fields or spin–orbit coupling. The free electrons' damping isn't calculated, but taken as 0.1 eV. The transitions between bands are smeared by 0.1 eV, and their lifetimes, which would smooth peaks and dips, are left out.", "A reflectance is a flat surface's at normal incidence, and the colour is that of its mirror reflection in daylight. They and ε are means over polarisations. The film is free-standing and has that mean ε, and the sunlight is AM1.5G. The sphere is far smaller than the wavelength, and a value for a range is a mean over photon energy.", "The lowest plasmon is taken as the first energy at which ε₁ rises through zero with an ε₂ under 2, or under 5 if that zero is sharp. The strongest peak of energy loss can lie far higher. Over 8 eV ε₁ often grazes zero, so the plasmon can be many eV wide, and another zero could have counted. Its energy hasn't been tested against measurement."], "structure": {"cell": {"a": 11.551, "c": 4.207}, "sites": [["Sr", "1a", 0, 0, 0], ["Sr", "3k", 0.463, 0.537, 0.5], ["Pt", "3j", 0.2072, 0.7928, 0], ["Pt", "3j", 0.5846, 0.4154, 0], ["Pt", "3k", 0.8726, 0.1274, 0.5], ["Al", "1c", "1/3", "2/3", 0], ["Al", "3k", 0.1351, 0.8649, 0.5], ["Al", "3k", 0.748, 0.252, 0.5], ["Al", "6l", 0.326, 0.0452, 0]], "relaxed_in": "r²SCAN", "starting_structure": "a guess, made by putting other elements into another crystal's structure, and relaxing or resizing it with learned potentials"}, "values": {"unscreened_plasma_energy_of_free_electrons_eV": 3.77, "least_unscreened_plasma_energy_over_polarisations_eV": 2.26, "polarisation_of_plasmon_and_onset": "along c", "lowest_plasmon_eV": 15.09, "interband_onset_eV": null, "reflectance_percent": {"450 nm": 58, "550 nm": 65, "633 nm": 66, "650 nm": 67}, "permittivity_at_633_nm": {"ε1": -9.2, "ε2": 15}, "interband_ε2": {"0.5 eV": 116, "0.75 eV": 60, "1 eV": 38, "1.25 eV": 29, "1.5 eV": 21, "2 eV": 15, "3 eV": 6.4, "5 eV": 6.2}, "plasmonic_quality_−ε1/ε2_at_633_nm": 0.62, "colour_CIELAB": {"L*": 84, "a*": -1, "b*": 6, "C*": 6}, "sunlight_absorbed_by_an_opaque_piece_percent": 31, "daylight_through_a_10_nm_film_percent": 31, "width_of_hyperbolic_range_eV": 0.0, "absorption_of_a_small_sphere_in_water_um2_per_um3": {"400 to 700 nm": 27, "700 to 1350 nm": 4.0}, "mean_interband_ε2_from_800_to_2500_nm": 46}, "ground_state": {"method": "r²SCAN", "program": "dft", "energy_above_hull_meV_per_atom": 0, "magnetic_order": "none"}, "notes_on_the_results": {"notes": ["The free electrons' plasma energy is 3.77 eV (2.3 across c and 5.7 along c). The plasmon is given for light polarised along c, where the crystal conducts best. That polarisation's ε₁ first rises through zero at 3.38 eV, but with an ε₂ of 4.6 that is too damped to count as a plasmon. With such a loss a zero counts only if its width is under a fifth of its energy, and this one's width is 0.81 eV. The lowest zero that is sharp, or has little loss, is the plasmon at 15.09 eV.", "Up to 8 eV, the mean ε₂ of the transitions between bands has a local peak of 7.2 at 4.2 eV. For light polarised along c, the ε₂ of the transitions between bands is already over 1 at 0.3 eV, the lowest energy that is looked at, so no onset is given. A clear window, in which it stays under 1 just above the plasmon, is looked for only where the plasmon lies under 5 eV.", "At 633 nm, depending on the polarisation, it reflects 63% across c and 72% along c, a contrast of 10 points by the unrounded values.", "Between 0.5 and 5 eV, a small sphere of it in water absorbs with its most prominent peak at 3.26 eV, where its cross-section for each volume is 58 μm² per μm³ and ε is −2.5 + 5.8i for the polarisation that absorbs most. By 5 eV that cross-section has risen further, to 72. The sphere's plasmon needs ε₁ near −3.5 and a small ε₂.", "From 6.87 eV to 7.45 eV, ε₁ is negative for one polarisation and positive for another, and that is the widest of several such stretches. But to count as hyperbolic it has to be larger in size than ε₂ in both, and no such range is 0.05 eV wide. Within that stretch it comes nearest at 7.11 eV, where ε is −0.35 + 3.5i across c and 0.35 + 3.5i along c."]}, "run_times": {"this_property": ["r²SCAN single point with independent-particle optics (26 atoms, 160 k-points, 331 bands, k·p interpolation between the k-points): 1.8 min on 16 vCPUs (AMD EPYC)."]}}